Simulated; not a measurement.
{"material": "amorphous Ho₂O₃ on monolayer MoS₂", "family": "amorphous insulators on monolayer channels", "design": {"channel": "MoS2", "host": "Ho", "guest": null, "share": 0.3, "nitrogen": 0}, "what": "one periodic stack of partly crystallised Ho₂O₃ and monolayer MoS₂, with two interfaces", "formula": "Ho42Mo12H8O67S24", "method": "A stack is periodic, with one perfect trigonal prismatic sheet of 12 formula units between the two faces of a film of the insulator. The film was melted and quenched alone by the learned potential PET-MAD, with every mass set to 25 u, and four hydrogens on each face, which extra anions balance (two H₂O in an oxide). Restraints kept it within 21 Å, the anions apart, and each hydrogen on an anion near its face. That potential, with D3's dispersion, laid the sheet on the film and set the stack's height. Then r²SCAN+rVV10 relaxed its atoms for up to about eight steps at Γ, and r²SCAN at one other k-point lined up the sheet and the film's middle by the potentials at their atoms. The insulator's edges are medians over 6 cells of the glass alone, which PET-MAD quenched and r²SCAN relaxed. They are from PBE0 with 1/ε∞ of exact exchange, in one snapshot of PET-MAD's zero-point and 300 K vibrations. The sheet is cut from the 2H crystal, as r²SCAN+rVV10 relaxes that. Its edges are the free sheet's in HSE06, each moved as spin–orbit coupling moves r²SCAN's. The code is our DFT code, but for the crystal, the spin–orbit shifts and the glass's ε∞, which are VASP's.", "check_against_measurements": {"summary": "This method failed its check, against 20 barriers for holes by photoemission on MoS₂ and WS₂ of one or more layers. A change of insulator was 1.31 eV off (root mean square), where 0.5 was allowed and predicting no change gives 1.28. The values were 1.0 eV off, and the worst, one each of TiO₂ and ZnO, 2.5 eV. Three changes of channel on silica were 0.95 eV off, against 0.57. Six conduction edges by internal photoemission were from 0.4 eV too low to 1.4 eV too high. These figures are from before hydrogen was tethered to the anions in the melt. The channel's gap, which the barrier for electrons subtracts, is unchecked, as are the density, the permittivity and the bonds.", "properties": {}}, "known_limit": "Where our DFT code holds a lanthanide's 4f shell in the core, it uses pslibrary's PAW files with an added f projector. That projector was set by agreement with VASP, so a repeat in VASP isn't wholly independent.", "caveats": ["The barriers rest on the dipoles of the film's faces, which the potential and the assumed amount of hydrogen set, and the standard errors leave that out. The potential feels no long-range field, and nothing keeps a film unpolarised. So a stack's barriers are for the film's middle, between faces whose own can differ by 2 eV. An insulator that is grown on a sheet may meet it quite differently, and its screening of the sheet's gap isn't included.", "A stack has a gap if r²SCAN gives it over 0.3 eV at its one k-point. The others are averaged in, and the mean is unsound if they are the majority.", "The learned potential treated Ho as Y. DFT has Ho with its 4f shell in the core, so the edges leave out any 4f levels.", "By our own rule, a cell is partly crystallised if its cations' strongest Bragg peak is over half a perfect crystal's. Glassy ones have 0.15 to 0.4 of it, and some lie between.", "The hybrid's gaps of these glasses can miss those of real films by about 2 eV either way. Silica's is 9.9 eV against a measured 8.9 (Afanas'ev and Stesmans, 2000).", "The quick quench leaves defects in some films, such as molecules of water, or silicon with under four anions."], "this_stack": {"electron_barrier_ev": 3.463, "hole_barrier_ev": -0.308, "r2scan_gap_at_one_k_point_ev": 0.86}, "mean_of_all_stacks": {"electron_barrier_ev": 3.129, "hole_barrier_ev": 0.026, "percent_with_a_gap": 100.0}, "partly_crystallised": true, "strongest_bragg_peak_of_the_cations": 0.672, "closest_pair_across_without_hydrogen": {"atoms": "S–O", "angstrom": 2.82}, "hydrogens_on_no_anion": 0, "oxygens_with_two_or_more_hydrogens": 0, "quench_ps": 15.0, "structure_from_learned_potential": {"lattice_angstrom": [[11.0, 0.0, 0.0], [-5.5, 9.526, 0.0], [0.0, 0.0, 23.204]], "sites_fractional": [["Mo", 0.1771, 0.6964, 0.0628], ["S", 0.8459, 0.3619, 0.9984], ["S", 0.8435, 0.3611, 0.1307], ["Mo", 0.3428, 0.028, 0.0631], ["S", 0.0101, 0.6955, 0.9953], ["S", 0.0124, 0.6977, 0.1295], ["Mo", 0.1748, 0.1935, 0.0642], ["S", 0.8432, 0.8624, 0.9961], ["S", 0.8437, 0.8591, 0.1302], ["Mo", 0.3431, 0.5285, 0.0645], ["S", 0.0058, 0.1918, 0.9985], ["S", 0.0092, 0.1932, 0.1322], ["Mo", 0.509, 0.862, 0.0634], ["S", 0.176, 0.5262, 0.9973], ["S", 0.1767, 0.5301, 0.1312], ["Mo", 0.5091, 0.3608, 0.0634], ["S", 0.1766, 0.0296, 0.9959], ["S", 0.1756, 0.0268, 0.1303], ["Mo", 0.677, 0.695, 0.0628], ["S", 0.3411, 0.3621, 0.9981], ["S", 0.3424, 0.3611, 0.1311], ["Mo", 0.8416, 0.026, 0.065], ["S", 0.5086, 0.6941, 0.9964], ["S", 0.5104, 0.6967, 0.1305], ["Mo", 0.6759, 0.1934, 0.0645], ["S", 0.3435, 0.8629, 0.9958], ["S", 0.3427, 0.863, 0.1299], ["Mo", 0.8453, 0.5292, 0.0631], ["S", 0.5103, 0.1944, 0.9973], ["S", 0.5078, 0.1944, 0.1304], ["Mo", 0.01, 0.8618, 0.0625], ["S", 0.6764, 0.5269, 0.996], ["S", 0.6785, 0.5284, 0.1288], ["Mo", 0.01, 0.3598, 0.0651], ["S", 0.6771, 0.0274, 0.9973], ["S", 0.6746, 0.0262, 0.1317], ["O", 0.1683, 0.4156, 0.7047], ["O", 0.95, 0.0079, 0.5297], ["Ho", 0.3936, 0.8332, 0.4201], ["Ho", 0.7021, 0.4401, 0.6972], ["O", 0.17, 0.0392, 0.3847], ["O", 0.5642, 0.2662, 0.4922], ["O", 0.4178, 0.9737, 0.4952], ["Ho", 0.3298, 0.0991, 0.7051], ["Ho", 0.807, 0.3637, 0.318], ["Ho", 0.8555, 0.4563, 0.5685], ["Ho", 0.2424, 0.4908, 0.8697], ["O", 0.9263, 0.482, 0.661], ["O", 0.3184, 0.2653, 0.6408], ["Ho", 0.0404, 0.1532, 0.7011], ["Ho", 0.5423, 0.7658, 0.8132], ["O", 0.0377, 0.4579, 0.5361], ["O", 0.1161, 0.3432, 0.4253], ["O", 0.2515, 0.8306, 0.3496], ["O", 0.9221, 0.1994, 0.7673], ["Ho", 0.0453, 0.0892, 0.4467], ["O", 0.6631, 0.9349, 0.4597], ["Ho", 0.5408, 0.7484, 0.5295], ["Ho", 0.0143, 0.4818, 0.4445], ["O", 0.4182, 0.6658, 0.4508], ["Ho", 0.7757, 0.6557, 0.2871], ["O", 0.0396, 0.4344, 0.8418], ["O", 0.2284, 0.2261, 0.2847], ["Ho", 0.6981, 0.0833, 0.7354], ["Ho", 0.1585, 0.4569, 0.6082], ["Ho", 0.3295, 0.4443, 0.4612], ["O", 0.0809, 0.9795, 0.6713], ["O", 0.5509, 0.9185, 0.5875], ["Ho", 0.4656, 0.6841, 0.2848], ["O", 0.0065, 0.7979, 0.3011], ["O", 0.4164, 0.5301, 0.8127], ["O", 0.7273, 0.8016, 0.5861], ["O", 0.6715, 0.4503, 0.3378], ["Ho", 0.7339, 0.8829, 0.3781], ["O", 0.3281, 0.499, 0.33], ["O", 0.8356, 0.6748, 0.7072], ["O", 0.5007, 0.3158, 0.7413], ["Ho", 0.3697, 0.4153, 0.7296], ["Ho", 0.4401, 0.9763, 0.2999], ["Ho", 0.4859, 0.4333, 0.5875], ["Ho", 0.2317, 0.8282, 0.8113], ["O", 0.2186, 0.6898, 0.6204], ["O", 0.6949, 0.5148, 0.8301], ["O", 0.4281, 0.3486, 0.4088], ["O", 0.0198, 0.4195, 0.2851], ["Ho", 0.9925, 0.4365, 0.7485], ["O", 0.5448, 0.8767, 0.3368], ["O", 0.6209, 0.1856, 0.2645], ["O", 0.5372, 0.8239, 0.7258], ["Ho", 0.8598, 0.7686, 0.521], ["O", 0.5357, 0.0877, 0.6782], ["O", 0.5488, 0.5494, 0.6695], ["Ho", 0.3548, 0.1235, 0.4489], ["Ho", 0.5753, 0.2706, 0.8226], ["Ho", 0.2121, 0.1209, 0.8471], ["O", 0.3043, 0.9997, 0.6029], ["O", 0.948, 0.0913, 0.3577], ["O", 0.1323, 0.9346, 0.4925], ["O", 0.7511, 0.3094, 0.7586], ["O", 0.0374, 0.214, 0.6112], ["O", 0.5506, 0.5472, 0.2424], ["Ho", 0.8816, 0.7193, 0.8027], ["Ho", 0.0604, 0.0155, 0.3025], ["Ho", 0.1553, 0.0895, 0.5818], ["O", 0.7452, 0.8003, 0.7848], ["O", 0.7121, 0.2264, 0.8844], ["O", 0.2159, 0.1917, 0.7606], ["Ho", 0.914, 0.2143, 0.8585], ["O", 0.6277, 0.6726, 0.3433], ["Ho", 0.0634, 0.7963, 0.4034], ["O", 0.3581, 0.5289, 0.56], ["O", 0.9793, 0.7147, 0.5813], ["O", 0.8187, 0.8858, 0.271], ["O", 0.0771, 0.8888, 0.8432], ["O", 0.3747, 0.0647, 0.8092], ["Ho", 0.4411, 0.3823, 0.3178], ["O", 0.4228, 0.2776, 0.8845], ["O", 0.6097, 0.5768, 0.5047], ["O", 0.8647, 0.5628, 0.4821], ["O", 0.87, 0.5383, 0.2442], ["O", 0.6708, 0.0055, 0.8305], ["Ho", 0.1141, 0.3237, 0.3298], ["Ho", 0.5345, 0.1246, 0.5807], ["O", 0.2561, 0.2291, 0.5043], ["Ho", 0.051, 0.7423, 0.6727], ["O", 0.8842, 0.8389, 0.4257], ["O", 0.6391, 0.3634, 0.6094], ["Ho", 0.1074, 0.6584, 0.285], ["O", 0.9784, 0.5781, 0.3641], ["O", 0.807, 0.0158, 0.6766], ["Ho", 0.7129, 0.7776, 0.6852], ["O", 0.3327, 0.7646, 0.2519], ["O", 0.1766, 0.7095, 0.4563], ["O", 0.3354, 0.7213, 0.8517], ["O", 0.4923, 0.0801, 0.3865], ["O", 0.7535, 0.2024, 0.5476], ["O", 0.2598, 0.8714, 0.7191], ["O", 0.8108, 0.3084, 0.4074], ["O", 0.0355, 0.6544, 0.7689], ["Ho", 0.4071, 0.8501, 0.6624], ["Ho", 0.8128, 0.0502, 0.5826], ["Ho", 0.6596, 0.4584, 0.4381], ["Ho", 0.2024, 0.8087, 0.5412], ["O", 0.1225, 0.2497, 0.8791], ["Ho", 0.6605, 0.1362, 0.4573], ["H", 0.6315, 0.1982, 0.2234], ["H", 0.5306, 0.5104, 0.2039], ["H", 0.7908, 0.931, 0.2428], ["H", 0.8621, 0.4941, 0.2077], ["H", 0.6377, 0.0502, 0.8578], ["H", 0.6146, 0.5291, 0.829], ["H", 0.445, 0.3598, 0.9063], ["H", 0.6893, 0.2341, 0.9237]]}, "structure_after_r2scan": {"lattice_angstrom": [[11.0, 0.0, 0.0], [-5.5, 9.526, 0.0], [0.0, 0.0, 23.204]], "sites_fractional": [["Mo", 0.1938, 0.7284, 0.0581], ["S", 0.8614, 0.3951, 0.993], ["S", 0.8593, 0.3939, 0.126], ["Mo", 0.3599, 0.0612, 0.0575], ["S", 0.0268, 0.7277, 0.9907], ["S", 0.0281, 0.7293, 0.1256], ["Mo", 0.192, 0.228, 0.058], ["S", 0.8595, 0.8954, 0.991], ["S", 0.8607, 0.893, 0.1261], ["Mo", 0.36, 0.5614, 0.0591], ["S", 0.0228, 0.2268, 0.9924], ["S", 0.0274, 0.2272, 0.1273], ["Mo", 0.5254, 0.8938, 0.0589], ["S", 0.1927, 0.5588, 0.9913], ["S", 0.1941, 0.5627, 0.1266], ["Mo", 0.5263, 0.3943, 0.0576], ["S", 0.1929, 0.062, 0.9899], ["S", 0.1932, 0.0612, 0.1249], ["Mo", 0.6933, 0.7278, 0.0584], ["S", 0.3588, 0.3958, 0.9906], ["S", 0.3596, 0.3936, 0.1255], ["Mo", 0.8595, 0.0606, 0.06], ["S", 0.5263, 0.7276, 0.9912], ["S", 0.5269, 0.728, 0.1264], ["Mo", 0.6922, 0.227, 0.0592], ["S", 0.3604, 0.8943, 0.9904], ["S", 0.359, 0.8953, 0.1258], ["Mo", 0.8607, 0.5622, 0.0587], ["S", 0.5279, 0.2278, 0.9907], ["S", 0.5248, 0.2276, 0.1256], ["Mo", 0.0268, 0.8947, 0.0578], ["S", 0.694, 0.5617, 0.9907], ["S", 0.6931, 0.5607, 0.1251], ["Mo", 0.0271, 0.3937, 0.06], ["S", 0.6933, 0.0604, 0.9922], ["S", 0.6916, 0.06, 0.1268], ["O", 0.1543, 0.4009, 0.7027], ["O", 0.9461, 0.9924, 0.5295], ["Ho", 0.3938, 0.8286, 0.4266], ["Ho", 0.6864, 0.4272, 0.6951], ["O", 0.1771, 0.0411, 0.3864], ["O", 0.5725, 0.2622, 0.4928], ["O", 0.4187, 0.9701, 0.4994], ["Ho", 0.3168, 0.0827, 0.7047], ["Ho", 0.8047, 0.3583, 0.3224], ["Ho", 0.8295, 0.4179, 0.5677], ["Ho", 0.2285, 0.4755, 0.8652], ["O", 0.9085, 0.4725, 0.6581], ["O", 0.3007, 0.2482, 0.6438], ["Ho", 0.0318, 0.1411, 0.699], ["Ho", 0.5286, 0.7495, 0.8116], ["O", 0.0218, 0.4389, 0.536], ["O", 0.1163, 0.3357, 0.4318], ["O", 0.2555, 0.8154, 0.354], ["O", 0.9093, 0.1854, 0.763], ["Ho", 0.0522, 0.0855, 0.4506], ["O", 0.6603, 0.9263, 0.4668], ["Ho", 0.5311, 0.73, 0.5349], ["Ho", 0.0096, 0.4807, 0.4475], ["O", 0.411, 0.6586, 0.4557], ["Ho", 0.7916, 0.6499, 0.3071], ["O", 0.0272, 0.4168, 0.837], ["O", 0.2227, 0.2237, 0.2869], ["Ho", 0.6854, 0.0647, 0.7329], ["Ho", 0.1488, 0.4433, 0.6064], ["Ho", 0.3313, 0.439, 0.4629], ["O", 0.0739, 0.9681, 0.6728], ["O", 0.5387, 0.8984, 0.5915], ["Ho", 0.4702, 0.6735, 0.2973], ["O", 0.0286, 0.8073, 0.301], ["O", 0.4039, 0.5124, 0.8115], ["O", 0.7224, 0.7889, 0.5871], ["O", 0.659, 0.429, 0.3414], ["Ho", 0.7371, 0.8788, 0.3869], ["O", 0.3297, 0.4869, 0.3399], ["O", 0.8238, 0.6626, 0.7063], ["O", 0.4875, 0.3004, 0.741], ["Ho", 0.3569, 0.3985, 0.7265], ["Ho", 0.4454, 0.9655, 0.3056], ["Ho", 0.4625, 0.4015, 0.5854], ["Ho", 0.2159, 0.8103, 0.8097], ["O", 0.2057, 0.6744, 0.6196], ["O", 0.6865, 0.4969, 0.8286], ["O", 0.4249, 0.3373, 0.4122], ["O", 0.0276, 0.4305, 0.301], ["Ho", 0.9758, 0.4211, 0.7439], ["O", 0.549, 0.8697, 0.3444], ["O", 0.6341, 0.1683, 0.2683], ["O", 0.5255, 0.8061, 0.7253], ["Ho", 0.8499, 0.7538, 0.5224], ["O", 0.5195, 0.0657, 0.68], ["O", 0.5375, 0.5297, 0.6673], ["Ho", 0.3592, 0.1218, 0.4531], ["Ho", 0.5637, 0.2522, 0.8191], ["Ho", 0.203, 0.1061, 0.8444], ["O", 0.297, 0.9872, 0.6062], ["O", 0.9492, 0.0861, 0.3648], ["O", 0.1466, 0.9446, 0.4919], ["O", 0.7366, 0.292, 0.7537], ["O", 0.0263, 0.1978, 0.6096], ["O", 0.5634, 0.5518, 0.2525], ["Ho", 0.8698, 0.7028, 0.8], ["Ho", 0.06, 0.0142, 0.3073], ["Ho", 0.1454, 0.0694, 0.5835], ["O", 0.7288, 0.7801, 0.7854], ["O", 0.7198, 0.2285, 0.8805], ["O", 0.2048, 0.1795, 0.7604], ["Ho", 0.9035, 0.1978, 0.8521], ["O", 0.6305, 0.6638, 0.3567], ["Ho", 0.0743, 0.8037, 0.4057], ["O", 0.3489, 0.5154, 0.5617], ["O", 0.9913, 0.7392, 0.5805], ["O", 0.8214, 0.8718, 0.2805], ["O", 0.0656, 0.8738, 0.8409], ["O", 0.362, 0.0477, 0.8097], ["Ho", 0.4368, 0.3697, 0.3219], ["O", 0.4148, 0.2747, 0.8812], ["O", 0.5979, 0.5623, 0.5065], ["O", 0.8542, 0.5458, 0.4892], ["O", 0.8704, 0.538, 0.2487], ["O", 0.6543, 0.993, 0.829], ["Ho", 0.1135, 0.3178, 0.3384], ["Ho", 0.5244, 0.1015, 0.5836], ["O", 0.2719, 0.2324, 0.5131], ["Ho", 0.0384, 0.7306, 0.6714], ["O", 0.8899, 0.8307, 0.4268], ["O", 0.6175, 0.3364, 0.6105], ["Ho", 0.1112, 0.6599, 0.2901], ["O", 0.9448, 0.5859, 0.3661], ["O", 0.7973, 0.9982, 0.676], ["Ho", 0.6979, 0.7601, 0.6843], ["O", 0.3407, 0.7565, 0.2568], ["O", 0.1702, 0.7046, 0.4589], ["O", 0.3208, 0.7038, 0.8509], ["O", 0.4908, 0.0692, 0.3903], ["O", 0.744, 0.1841, 0.5509], ["O", 0.2443, 0.8545, 0.7193], ["O", 0.8153, 0.3019, 0.4096], ["O", 0.0217, 0.6368, 0.768], ["Ho", 0.3911, 0.831, 0.6642], ["Ho", 0.806, 0.0313, 0.5821], ["Ho", 0.656, 0.4528, 0.4405], ["Ho", 0.2001, 0.8049, 0.5437], ["O", 0.1093, 0.2329, 0.8778], ["Ho", 0.6608, 0.1302, 0.4592], ["H", 0.6556, 0.1706, 0.2279], ["H", 0.5606, 0.5267, 0.2126], ["H", 0.7782, 0.9186, 0.2615], ["H", 0.846, 0.4946, 0.2113], ["H", 0.6216, 0.0346, 0.8575], ["H", 0.61, 0.517, 0.8264], ["H", 0.4262, 0.3657, 0.8716], ["H", 0.7467, 0.3044, 0.9073]]}, "definitions": "The barrier for holes is the channel's valence edge less the insulator's, and that for electrons is the insulator's conduction edge less the channel's. By our own rule, the glass's valence edge passes over one filled level for every 20 anions, which in oxides usually puts it 0.2 to 0.7 eV under the highest, and with nitrogen can put it further. Its conduction edge passes over up to as many empty levels that are spread over fewer than ten atoms.", "run_times": ["r²SCAN and HSE06 on the channel in our DFT code, 2 runs (3 to 12 atoms): 8 to 30 s each on 16 vCPUs (AMD EPYC, Intel Xeon).", "melt, quench and vibrations of the glass with PET-MAD, 6 runs (95 atoms): 888 to 1,069 s each on 4 vCPUs (Intel Xeon).", "r²SCAN relaxation of the glass in our DFT code, 6 runs (95 atoms): 86 to 418 s each on 16 vCPUs (AMD EPYC).", "levels of the glass in our DFT code, once with HSE06 and twice with dielectric-dependent PBE0, 6 runs (95 atoms): 182 to 625 s each on 16 vCPUs (AMD EPYC, Intel Xeon).", "melt and quench of the film with PET-MAD, 16 runs (117 atoms): 702 to 1,841 s each on 4 vCPUs (AMD EPYC, Intel Xeon).", "relaxation of the sheet on the film with PET-MAD and D3, 16 runs (153 atoms): 161 to 527 s each on 4 vCPUs (AMD EPYC, Intel Xeon).", "r²SCAN+rVV10 relaxation of the stack in our DFT code, 16 runs (153 atoms): 70 to 202 s each on 16 vCPUs (AMD EPYC, Intel Xeon)."]}